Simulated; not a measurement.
{"formula": "AuOF", "space_group": "R-3", "property": "point defect", "of": {"defect": "O on F's site"}, "method": {"name": "HSE06 supercell at one k-point, with the atoms held where r²SCAN left them after a search in PBEsol, and corrected for its size", "program": "VASP 6.6.1, with our DFT code for the band gap and the permittivities, and pydefect 0.10.1 for the correction"}, "notes": ["Charges from +1 to −1 were calculated, in a supercell of 72 atoms whose images lie 11.3 Å apart. There, at one mean-value k-point, away from Γ, VASP relaxed nine defect structures with PBEsol, and then, with r²SCAN, the best at each charge that the defect held. A relaxation stops, often at its first step in the second functional, once it is predicted to gain under 4 meV more in the first or 8 meV in the second, and that gain is counted. One that runs out of steps may have up to 50 meV left. The size correction (after Kumagai and Oba) uses a static permittivity of 4.9 to 5.1 by axis.", "Each charge's spin was chosen at a k-point that splits degenerate levels, and in PBEsol unless another came close there, so a higher one may be the true one. Only the nearest neighbours are listed, so longer bonds may be left out.", "The remaining notes are on the crystal's structure and ground state.", "In our tests on compounds of Rh, Ir, Pd, Pt or Au with oxygen or a halogen, the gap in r²SCAN was typically 30 to 50% narrower than HSE06's, which may itself be too wide."], "caution": "Some of these results are doubtful; see the notes after them.", "values": {"host_band_gap_eV": 3.23, "stable_charges": [1, 0], "transition_levels": [{"charges": "+1/0", "above_valence_band_eV": 0.26, "below_conduction_band_eV": 2.96}]}, "structure": {"cell": {"a": 13.35, "c": 6.239}, "sites": [["Au", "18f", 0.0537, 0.4658, 0.1795], ["O", "18f", 0.0054, 0.5837, 0.1201], ["F", "18f", 0.0725, 0.2136, 0.7899]], "relaxed_in": "r²SCAN", "starting_structure": "a guess, made by putting other elements into another crystal's structure, and relaxing or resizing it with learned potentials"}, "ground_state": {"method": "r²SCAN", "program": "our DFT code", "energy_above_hull_meV_per_atom": 0, "magnetic_order": "none"}, "notes_on_the_results": {"notes": ["VASP then ran HSE06 on three of the defect's structures and on the perfect cell, with the atoms held. Those are the states that were stable in r²SCAN or might become so, and the hybrid hasn't tested any other charge. The valence-band top is the perfect cell's highest level, moved by r²SCAN's step from its k-point to the true top, and the gap of 3.2 eV is HSE06's by our DFT code. These values leave out spin–orbit coupling, which narrows the ground state's gap by 0.03 eV.", "As the Fermi level rises through the gap, the defect's charge goes from +1 to 0. (+1/0) lies 0.26 eV above the valence-band top and 2.96 eV below the conduction-band bottom. No negative state was found to be stable in the gap (though the crossing (0/−1) lies only 0.48 eV inside the conduction band).", "Counting from the valence-band top, the study from r²SCAN's energies, in the same gap, has (0/−1) at 3.21 eV.", "At a charge of 0, with one unpaired electron and 90% of the atoms' spin on one O, it has 1 Au at 1.90 Å, where F had 1 Au at 1.92 Å. At a charge of +1, with two unpaired electrons and 74% of the atoms' spin on one O, it has 1 Au at 1.88 Å, where F had 1 Au at 1.92 Å.", "At a charge of −1, HSE06 leaves a force of 1.0 eV/Å, net of any in the perfect cell, on an atom of a localised state that misses being stable by 0.48 eV, so that state might gain up to some tenths of an eV by relaxing.", "Not every starting structure settled in the search for a distortion that traps a hole at a charge of −1, so a lower state at a charge of 0 may have been missed.", "HSE06 often makes so wide a gap too narrow, by a few tenths of an eV or, in the widest, by over 2 eV, so levels may lie further from one edge or both than is given, and one just inside the true gap may be missed."], "on_the_method": {"known_error": "This sort of defect wasn't checked systematically, but donors' levels deeper than 0.1 eV were 0.3 eV from measured ones on average, and anion vacancies' 0.5 eV."}}, "run_times": {"this_property": ["Our DFT code, r²SCAN single point (18 atoms, 32 k-points): 9 s on 4 vCPUs (AMD EPYC).", "Our DFT code, HSE06 single point with band energies (18 atoms, 32 k-points, bands at 2 k-points): 71 s on 16 vCPUs (AMD EPYC).", "Our DFT code, r²SCAN single point with band energies (18 atoms, 80 k-points, bands at 4 k-points): 12 s on 4 vCPUs (AMD EPYC).", "Our DFT code, r²SCAN DFPT Γ-point phonons, permittivity and Born charges with their ground state (18 atoms, 54 k-points, further k-points of its own for the field's response): 44 s on 16 vCPUs (AMD EPYC).", "pydefect, finite-size charge corrections, 11 runs: 2 to 3 s each on 4 vCPUs (AMD EPYC), summing to 25 s.", "Its runs, timed or not, include those on the perfect crystal, and the semilocal search for the defect's structures."]}}